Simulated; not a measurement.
{"formula": "Nb2SnC", "space_group": "P6_3/mmc", "property": "the elastic constants, and the bulk, shear and Young's moduli, in HSE06", "method": {"name": "small strains in HSE06, starting from the crystal as relaxed in HSE06", "program": "dft", "run_in": "HSE06", "as_run": ["The DFT code strained the relaxed crystal in HSE06. Its stresses are corrected for a coarse k-mesh by runs of r²SCAN. r²SCAN has next to no gap there, so a second coarse mesh checks that correction."], "in_general": "The crystal is relaxed in HSE06, with D3 dispersion if its ground state is in HSE06+D3 or has layers, chains or molecules, and strained slightly along each independent direction, in its magnetic order. Each cell's atoms are relaxed on a coarse k-mesh, and r²SCAN's change of stress on a fine one corrects for that, except in magnetic, correlated or nearly gapless insulators. The moduli are Hill's means at 0 K. The DFT code relaxes the crystal and each strained cell's atoms, and gives the stresses. Our own scripts combine them and fit the constants.", "caveats": ["Those differ slightly, which adds to the error of any difference between the runs, and can by itself fail a check."]}, "structure": {"cell": {"a": 3.246, "c": 13.708}, "sites": [["Nb", "4f", "1/3", "2/3", 0.5824], ["Sn", "2c", "1/3", "2/3", 0.25], ["C", "2a", 0, 0, 0]], "relaxed_in": "HSE06", "starting_structure": "a calculated one from the Materials Project"}, "values": {"bulk_modulus_in_HSE06_in_GPa": 182, "shear_modulus_in_HSE06_in_GPa": 94, "Young's_modulus_in_HSE06_in_GPa": 241}, "notes_on_the_results": {"notes": ["The DFT code strained the relaxed crystal in HSE06. Its stresses are corrected for a coarse k-mesh by runs of r²SCAN. r²SCAN has next to no gap there, so a second coarse mesh checks that correction.", "Elastic constants in GPa (atoms relaxed under strains of about 2%, x along a and y in the plane of a and b): C₁₁ = 286, C₁₂ = 109, C₁₃ = 141, C₃₃ = 289, C₄₄ = 118.", "A polycrystal, by Hill's mean: bulk modulus 182 GPa, shear modulus 94.3 GPa, Young's modulus 241 GPa, Poisson's ratio 0.28.", "With 243 k-points on the coarse mesh in place of 128, the bulk and shear moduli are 182 and 93.9 GPa, and single strains' stiffnesses move by up to 2%.", "Held at HSE06's lattice and not its own, and with its atoms relaxed, r²SCAN gives a bulk modulus of 186 GPa and a shear modulus of 88.7 GPa."], "on_the_method": {"caveats": ["With 243 k-points on the coarse mesh in place of 128, the bulk and shear moduli are 182 and 93.9 GPa, and single strains' stiffnesses move by up to 2%."]}}, "run_times": {"this_calculation": ["r²SCAN relaxation in a fixed cell for the elastic constants, 5 runs (8 atoms, 2,205 k-points): from 18 s (4 steps) to 87 s (5 steps) on 16 vCPUs, summing to 3.8 min.", "HSE06 relaxation in a fixed cell for the elastic constants, 4 runs (8 atoms, 128 k-points): from 44 s (4 steps) to 5.2 min (5 steps) on 16 vCPUs, summing to 9.6 min.", "r²SCAN single point for the elastic constants, 8 runs (8 atoms): from 5 s (128 k-points) to 9 s (243 k-points) on 4 vCPUs, summing to 52 s.", "r²SCAN single point for the elastic constants, 2 runs (8 atoms, 2,205 k-points): 13 to 15 s each on 4 vCPUs.", "r²SCAN single point for the elastic constants, 2 runs (8 atoms, 2,205 k-points): 12 to 17 s each on 16 vCPUs (AMD EPYC).", "HSE06 single point for the elastic constants, 4 runs (8 atoms, 243 k-points): 34 to 87 s each on 16 vCPUs, summing to 3.8 min.", "Together these used 4.8 vCPU-hours."]}}